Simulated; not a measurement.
{"formula": "Tl2PbNi2O6", "space_group": "C2/m", "property": "orbital make-up of the electronic states", "method": {"name": "r²SCAN+U (U = 2.4 eV on Ni), with Löwdin's projections of the states", "program": "our DFT code", "known_error": "In our tests on eleven compounds of Cr to Ni, VASP's U, which acts on other orbitals than our DFT code's, gave the d states 1 to 9 points more of the valence edge, in one made the lowest empty state another band's, and moved the d states' centre up by up to 0.4 eV and the anion's p down by up to 0.6 in the five where those were compared, while another choice of orbitals often changes a share by 10 to 60% of itself."}, "notes": ["Our DFT code projects the states on free atoms' orbitals, made orthogonal by Löwdin's method, and our own script averages over energy, so counts and shares are approximate.", "A shell's centre is the mean energy of the middle 80% of its filled states, over all its element's atoms, and its marks are the means around their 10% and 90% points. Its count includes its share of the bonds, so a formally empty shell has one too.", "What a shell has below the lowest energy that is counted, as in the 2s bands of N, O and F, is left out, so its count can be short.", "Energies are from the Fermi level, and states are counted down to −12 eV, or −17 for Tl 6s and Pb 6s. A shell may have gaps between its marks, so its centre is a mean and needn't be a level. Weight in a distant band can pull a mark far out, and the centre too.", "The U lowers the filled states of the shell that it acts on and raises the empty ones, so these figures depend on its size.", "Densities of states are of both spins, and are converged to about 5%, except beside narrow peaks and in dips. Those at the Fermi level are averaged over about 0.1 eV, so beside a steep edge they take in its tail.", "The rest of the states lies in shells that aren't named, such as most elements' outer s, or in no orbital, as between the atoms. Most metals' empty p shells aren't projected on, so their neighbours' counts and shares take in part of that weight.", "These states are calculated without spin–orbit coupling, which would split Pb 6p and Tl 6p.", "The remaining notes are on the crystal's structure and ground state.", "r²SCAN+U can choose the wrong magnetic order, or give one to a crystal that really has none."], "caution": "The crystal's structure or ground state is in some doubt; see the notes after the results.", "structure": {"cell": {"a": 5.487, "b": 9.495, "c": 6.113, "beta": 109.13}, "sites": [["Tl", "4g", 0, 0.171, 0], ["Pb", "2c", 0, 0, 0.5], ["Ni", "4h", 0, 0.3349, 0.5], ["O", "4i", 0.2768, 0, 0.3111], ["O", "8j", 0.2356, 0.1775, 0.6919]], "relaxed_in": "r²SCAN+U (U = 2.4 eV on Ni)", "starting_structure": "a calculated one from the Alexandria database"}, "values": {"filled_shells": {"Tl 6s": {"electrons_per_atom": 1.3, "centre_eV": -4.7, "lower_mark_eV": -7.4, "upper_mark_eV": -0.3}, "Tl 6p": {"electrons_per_atom": 0.8, "centre_eV": -4.29, "lower_mark_eV": -7.0, "upper_mark_eV": -1.6}, "Pb 6s": {"electrons_per_atom": 1.0, "centre_eV": -7.84, "lower_mark_eV": -8.5, "upper_mark_eV": -4.0}, "Pb 6p": {"electrons_per_atom": 0.9, "centre_eV": -4.65, "lower_mark_eV": -6.6, "upper_mark_eV": -2.3}, "Ni 3d": {"electrons_per_atom": 8.2, "centre_eV": -3.41, "lower_mark_eV": -5.7, "upper_mark_eV": -1.8}, "O 2p": {"electrons_per_atom": 4.9, "centre_eV": -3.35, "lower_mark_eV": -6.1, "upper_mark_eV": -1.3}}, "states_at_the_fermi_level_per_eV_per_atom": 0.27, "mean_states_per_eV_per_atom_in_ranges_from_the_fermi_level": {"−1.5 to 0 eV": 0.31, "−0.3 to 0 eV": 0.3, "0 to 0.3 eV": 0.24, "0 to 1.5 eV": 0.12}, "shares_at_the_fermi_level_percent": {"O 2p": 52, "Tl 6s": 33, "Ni 3d": 6, "Tl 6p": 3, "Pb 6s": 1, "Pb 6p": 1, "the rest": 4}, "states_at_the_fermi_level_per_eV_per_atom_of_its_element": {"Tl 6s": 0.48, "Tl 6p": 0.042, "Pb 6s": 0.044, "Pb 6p": 0.032, "Ni 3d": 0.087, "O 2p": 0.25}}, "ground_state": {"method": "r²SCAN+U", "program": "our DFT code", "energy_above_hull_meV_per_atom": 210, "magnetic_order": "ferromagnetic", "kind_of_order_is_decided_in_this_method": false}, "notes_on_the_results": {"notes": ["Within 1.5 eV of the Fermi level the density of states, per eV and atom and averaged over about 0.1 eV, is highest (0.45) at −0.85 eV. Within 1.5 eV of the Fermi level it is lowest (0.007) at +1.30 eV.", "The remaining notes are on the crystal's structure and ground state.", "The magnetic order is undecided, since the lowest states are too close to rank with confidence.", "The electrons with a U may settle in several states, and this is the lowest that a search found in this cell.", "The crystal comes out as a metal with its U, which suits insulators: a U favours moments, and an order of charges or orbitals that would open a gap can be missed."]}, "run_times": {"this_property": ["Our DFT code, r²SCAN+U single point with density of states (11 atoms, 384 k-points, 2,700-point k-mesh for the density of states, spin-polarised): 2.6 min on 16 vCPUs (Intel Xeon)."]}}